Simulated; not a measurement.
{"formula": "AgInSeS", "space_group": "Cc", "property": "point defect", "of": {"defect": "Ag on In's site"}, "method": {"name": "r²SCAN+rVV10 supercell at one k-point, searched from several starting structures in PBEsol, corrected for its size, and set against HSE06's band edges", "program": "VASP 6.6.1, with our DFT code for the band edges and the permittivity, and pydefect 0.10.1 for the correction", "known_error": "This sort of defect wasn't checked systematically, but donors' levels deeper than 0.1 eV were 0.4 eV from measured ones on average, and anion vacancies' 0.6 eV; formation energies were 0.5 eV off for Schottky and Frenkel pairs, nearly all in halides, and a like calculation of neutral oxygen vacancies was 0.8 eV off."}, "notes": ["Charges from +4 to −4 were calculated, in a supercell of 48 atoms whose images lie 11.1 Å apart. There, at one mean-value k-point, away from Γ, VASP relaxed 26 defect structures with PBEsol, and then, with r²SCAN+rVV10, the best at each charge that the defect held. A relaxation stops, often at its first step in the second functional, once it is predicted to gain under 4 meV more in the first or 8 meV in the second, and that gain is counted. One that runs out of steps may have up to 50 meV left. The size correction (after Kumagai and Oba) uses a static permittivity of 10.2 to 11.0 by axis.", "The remaining notes are on the crystal's structure and ground state.", "r²SCAN+rVV10 puts Cu's and Ag's filled d levels too high, so such a compound's gap is typically 0.6 to 1.1 eV too narrow, and can close."], "caution": "Some of these results are doubtful; see the notes after them.", "values": {"host_band_gap_eV": 1.22, "stable_charges": [0, -1, -2], "further_charges_may_be_stable": true, "transition_levels": [{"charges": "0/-1", "above_valence_band_eV": null, "below_conduction_band_eV": null}, {"charges": "-1/-2", "above_valence_band_eV": 1.08, "below_conduction_band_eV": 0.14}], "formation_energy_with_fermi_level_at_valence_band_top_eV": {"0": null, "-1": 1.84, "-2": 2.92}, "formation_energy_with_fermi_level_in_mid_gap_eV": null, "growth_for_these_energies": {"favours_the_defect": "most", "chemical_potentials_from_elements_at_0_K_eV": {"Ag": -0.16, "In": -1.73}, "in_equilibrium_with": ["solid Ag₂Se from the Materials Project", "solid AgIn₅S₈ from the Materials Project", "solid AgSe₂ (structure by analogy)"]}, "opposite_growth": {"chemical_potentials_from_elements_at_0_K_eV": {"Ag": 0.0, "In": -1.25}, "in_equilibrium_with": ["elemental Ag", "solid AgIn₅S₈ from the Materials Project", "solid AgInSe₂ from the Materials Project"], "adds_to_formation_energy_eV": 0.32}, "unpaired_electrons": {"0": 2, "-1": 1, "-2": 0}}, "structure": {"cell": {"a": 8.453, "b": 8.481, "c": 7.111, "beta": 126.01}, "sites": [["Ag", "4a", 0, 0.1519, 0], ["In", "4a", 0.0113, 0.3753, 0.504], ["Se", "4a", 0.1328, 0.1187, 0.746], ["S", "4a", 0.1329, 0.3884, 0.2602]], "relaxed_in": "r²SCAN+rVV10", "starting_structure": "a calculated one from the Open Quantum Materials Database"}, "ground_state": {"method": "r²SCAN+rVV10", "program": "our DFT code", "energy_above_hull_meV_per_atom": 5, "magnetic_order": "none"}, "notes_on_the_results": {"notes": ["Aligned by the mean electrostatic potential, HSE06's valence-band top lies 0.39 eV below r²SCAN+rVV10's, and its conduction-band bottom 0.23 eV above r²SCAN+rVV10's, whose gap is 0.60 eV with the supercell's settings. Unless it is said below, a deep level stays put while those edges move, so its depth changes by that edge's shift.", "It isn't clear whether one of its orbitals shifts with a band edge from r²SCAN to HSE06, which leaves its acceptor level (between 0.23 and 0.62 eV above the valence-band top) unsettled.", "At a charge of −2, it has 2 S at 2.48 to 2.50 Å and 2 Se at 2.63 Å, where In had 2 S at 2.49 Å and 2 Se at 2.59 Å. At a charge of −1, with one unpaired electron and 49% of the atoms' spin on two Se, one Ag and one S, it has 2 S at 2.48 Å and 2 Se at 2.61 Å, where In had 2 S at 2.49 Å and 2 Se at 2.59 Å. At a charge of 0, with two unpaired electrons and 45% of the atoms' spin on one Ag, two Se and two S, it has 2 S at 2.46 Å and 2 Se at 2.61 Å, where In had 2 S at 2.49 Å and 2 Se at 2.59 Å.", "These energies put the crystal 5 meV per atom above its competing phases of other formulas, which is within the functional's error, so it is taken as level with them, which narrows the chemical potentials' range or fixes them.", "At a charge of −1 the defect can capture a hole from the valence-band top, which frees 0.62 eV. Its luminescence isn't settled, since its level (0/−1) turns on whether one of its orbitals moves with a band edge, which is in doubt, so these numbers are only for information. The atoms then move, by 2.7 amu^½ Å in mass-weighted distance, and give 0.09 eV to phonons, so the emission peaks at 0.54 eV. Of that relaxation, 0.06 eV is the correction for the cell's size, mostly for the ions' polarisation beyond it. The motion and its forces are only those within the cell. They relax too little within the cell for the phonons' energy to be told from noise, but by a classical estimate the band is 0.16 eV wide at half its height at 300 K. As it came, that energy is 21 meV, for a Huang–Rhys factor of 4.0, which is only for information. The two states' parabolas cross 0.83 eV up, which is the classical barrier to capture without light. Any error in HSE06's gap passes into these energies.", "Where Ag has a partly filled d or f shell, its levels are less sure, since r²SCAN misplaces such a shell. That near the conduction-band bottom, and at so high a charge, (−1/−2) may not lie in the gap at all, given the error of the correction for the cell's size.", "These numbers aren't settled, and are only for information. With the Fermi level at the valence-band top, the formation energy came out at 2.17 eV at a charge of +1 and 1.22 eV at 0. Counted from the valence-band top, the runs put the level (0/−1) at 0.62 eV. In mid-gap the formation energy came out at 1.22 eV.", "With the Fermi level at the valence-band top, the formation energy is 2.56 eV at a charge of +2. By these runs that charge is never stable, and in a larger cell the defect may not keep it.", "The level (−1/−2) lies inside r²SCAN's own conduction band, and would leave the gap if it moved with that edge to HSE06's. The depth of the level (−1/−2) is nearly all the valence-band top's move to HSE06's and the size correction, so it may in truth be shallow. Each charge's spin was chosen in PBEsol, at a k-point that splits degenerate levels, so a higher one may be the true one. Only the nearest neighbours are listed, so longer bonds may be left out."]}, "run_times": {"this_property": ["Our DFT code, r²SCAN single point, 2 runs (8 atoms): 11 s (48 k-points) and 23 s (200 k-points) on 4 vCPUs (AMD EPYC).", "Our DFT code, r²SCAN single point with band energies (8 atoms, 120 k-points, bands at 172 k-points): 20 s on 16 vCPUs (AMD EPYC).", "Our DFT code, r²SCAN single point with band energies, 2 runs (8 atoms): 12 s (100 k-points, bands at 4 k-points) and 19 s (120 k-points, bands at 5 k-points) on 4 vCPUs (AMD EPYC).", "Our DFT code, HSE06 single point with band energies (8 atoms, 75 k-points, bands at 1 k-point): 78 s on 16 vCPUs (AMD EPYC).", "Our DFT code, r²SCAN DFPT Γ-point phonons, permittivity and Born charges with their ground state (8 atoms, 200 k-points, further k-points of its own for the field's response): 2.6 min on 16 vCPUs (AMD EPYC).", "pydefect, finite-size charge corrections, 35 runs: 2 to 3 s each on 4 vCPUs, summing to 83 s.", "Its runs, timed or not, include those on the perfect crystal, and any on an element, but not those behind its hull of competing phases."]}}